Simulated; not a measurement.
{"formula": "Ta6MoOs", "space_group": "I4/mmm", "property": "plasma frequency and Fermi velocity", "method": {"name": "r²SCAN", "program": "The DFT code and BoltzTraP2 26.3.1", "known_error": "In our tests on 28 metals, its plasma frequencies missed the measured ones by 13% in the median and were mostly too high, most of all in the magnets Fe and FeSn, at 1.7 and 2.6 times the measured."}, "notes": ["BoltzTraP2 interpolated the bands from 153 irreducible k-points. The sums over the Fermi surface are at 300 K, without spin–orbit coupling. The plasma frequency is Drude's, unscreened. All electrons are taken to have one mean free path λ, which isn't calculated. Correlations that make electrons heavier are left out."], "structure": {"cell": {"a": 4.544, "c": 13.235}, "sites": [["Ta", "4e", 0, 0, 0.2489], ["Ta", "8g", 0, 0.5, 0.1195], ["Mo", "2a", 0, 0, 0], ["Os", "2b", 0, 0, 0.5]], "relaxed_in": "r²SCAN", "starting_structure": "a calculated one from the Alexandria database"}, "values": {"plasma_frequency_eV": 6.17, "rms_fermi_velocity_1e5_m_per_s": 6.66, "resistivity_times_mean_free_path_1e-16_ohm_m2": 9.14, "lowest_plasma_frequency_eV": 4.9, "highest_plasma_frequency_eV": 6.72, "resistivity_times_mean_free_path_along_best_axis_1e-16_ohm_m2": 7.78, "resistivity_times_mean_free_path_along_worst_axis_1e-16_ohm_m2": 14.0}, "ground_state": {"method": "r²SCAN", "program": "dft", "energy_above_hull_meV_per_atom": 5, "magnetic_order": "none"}, "notes_on_the_results": {"notes": ["The plasma frequency is 6.72 eV in the ab plane and 4.90 along c, with a root mean square of 6.17. On their own k-mesh, these sums have 0.56 states per eV and atom at the Fermi level.", "The resistivity times λ is 7.78 × 10⁻¹⁶ Ω m² in the ab plane and 14.0 along c, with a harmonic mean of 9.14."]}, "run_times": {"this_property": ["r²SCAN single point with band energies, 2 runs (8 atoms, 288 k-points): 19 s (bands at 65 k-points) and 22 s (bands at 153 k-points) on 4 vCPUs (Intel Xeon).", "r²SCAN single point with band energies (8 atoms, 288 k-points, bands at 320 k-points): 5 s on 16 vCPUs (AMD EPYC).", "BoltzTraP2, band interpolation and Boltzmann transport, 2 runs (8 atoms, 8 bands): 9 s (153 irreducible k-points) and 11 s (65 irreducible k-points) on 4 vCPUs (AMD EPYC).", "Together these used 5.4 vCPU-minutes."]}}